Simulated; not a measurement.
{"formula": "HfAuZn", "space_group": "P-62m", "property": "optical response and colour of a metal", "method": {"name": "r²SCAN", "program": "dft", "known_error": "In our tests on 21 metals, its reflectance near 633 nm missed the measured one by 4 percentage points in the median, but by 19 to 28 in copper, TiN and AuAl₂, and in an earlier test by 38 in VN."}, "notes": ["The spectrum is that of independent particles, without local fields or spin–orbit coupling. The free electrons' damping isn't calculated, but taken as 0.1 eV. The transitions between bands are smeared by 0.1 eV, and their lifetimes, which would smooth peaks and dips, are left out.", "A reflectance is a flat surface's at normal incidence, and the colour is that of its mirror reflection in daylight. They and ε are means over polarisations. The film is free-standing and has that mean ε, and the sunlight is AM1.5G. The sphere is far smaller than the wavelength, and a value for a range is a mean over photon energy.", "The lowest plasmon is taken as the first energy at which ε₁ rises through zero with an ε₂ under 2, or under 5 if that zero is sharp. The strongest peak of energy loss can lie far higher. Over 8 eV ε₁ often grazes zero, so the plasmon can be many eV wide, and another zero could have counted. Its energy hasn't been tested against measurement."], "caution": "Some of these results are doubtful; see the notes after them.", "structure": {"cell": {"a": 7.248, "c": 3.511}, "sites": [["Hf", "3f", 0.3926, 0, 0], ["Au", "1a", 0, 0, 0], ["Au", "2d", "1/3", "2/3", 0.5], ["Zn", "3g", 0.7291, 0, 0.5]], "relaxed_in": "r²SCAN", "starting_structure": "a calculated one from the Open Quantum Materials Database"}, "values": {"unscreened_plasma_energy_of_free_electrons_eV": 2.93, "least_unscreened_plasma_energy_over_polarisations_eV": 0.56, "polarisation_of_plasmon_and_onset": "along c", "lowest_plasmon_eV": 13.17, "interband_onset_eV": null, "reflectance_percent": {"450 nm": 51, "550 nm": 58, "633 nm": 58, "650 nm": 58}, "permittivity_at_633_nm": {"ε1": 5.5, "ε2": 31}, "interband_ε2": {"0.5 eV": 28, "0.75 eV": 34, "1 eV": 18, "1.25 eV": 26, "1.5 eV": 25, "2 eV": 30, "3 eV": 13, "5 eV": 11}, "colour_CIELAB": {"L*": 80, "a*": -1, "b*": 5, "C*": 5}, "sunlight_absorbed_by_an_opaque_piece_percent": 45, "daylight_through_a_10_nm_film_percent": 18, "width_of_hyperbolic_range_eV": 0.28, "absorption_of_a_small_sphere_in_water_um2_per_um3": {"400 to 700 nm": 14, "700 to 1350 nm": 3.8}, "mean_interband_ε2_from_800_to_2500_nm": 27}, "ground_state": {"method": "r²SCAN", "program": "dft", "energy_above_hull_meV_per_atom": 0, "magnetic_order": "none"}, "notes_on_the_results": {"notes": ["The free electrons' plasma energy is 2.93 eV (0.6 across c and 5.0 along c). The plasmon is given for light polarised along c, where the crystal conducts best. That polarisation's ε₁ first rises through zero at 0.95 eV, but with an ε₂ of 13 that is too damped to count as a plasmon. The lowest zero that is sharp, or has little loss, is the plasmon at 13.17 eV.", "Up to 8 eV, the mean ε₂ of the transitions between bands has local peaks of 43 at 0.6 eV and 32 at 1.9 eV. For light polarised along c, the ε₂ of the transitions between bands is already over 1 at 0.3 eV, the lowest energy that is looked at, so no onset is given. A clear window, in which it stays under 1 just above the plasmon, is looked for only where the plasmon lies under 5 eV.", "At 633 nm, by axis, ε is 8.5 + 36i across c and −0.66 + 21i along c. Depending on the polarisation, it reflects 60% across c and 55% along c, a contrast of 5 points.", "Between 0.5 and 5 eV, a small sphere of it in water absorbs with its most prominent peak at 4.68 eV, where its cross-section for each volume is 48 μm² per μm³ and ε is 0.07 + 8.2i for the polarisation that absorbs most. The sphere's plasmon needs ε₁ near −3.5 and a small ε₂.", "From 0.3 eV, the lowest energy that is looked at, to 0.58 eV the crystal is hyperbolic: ε₁ is negative for one polarisation and positive for another, and in both larger in size than ε₂. The loss matters least at 0.35 eV, where ε is 61 + 7.9i across c and −156 + 65i along c. Its upper end is set by the positive ε₁, and just beyond it ε is 53 + 54i across c.", "r²SCAN puts the filled d bands of Au too high, so any transitions from them begin too low, in a true metal by some tenths of an eV. Its free electrons move almost only along one direction. Such a metal often opens a gap by a Peierls distortion, which needs a larger cell or less symmetry than the relaxation allows."]}, "run_times": {"this_property": ["r²SCAN single point with independent-particle optics (9 atoms, 432 k-points, 150 bands, k·p interpolation between the k-points): 1.7 min on 4 vCPUs (AMD EPYC)."]}}